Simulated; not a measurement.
{"property": "core-level binding energies and their shifts (XPS)", "surface": "amorphous Si₃N₄ with 4.3 NH₂ and 4.3 NH per nm²", "species": "GaMe3 (trimethylgallium), adsorbed whole. Its Ga is bonded to 1 N of the surface.", "structure_from": "r²SCAN+rVV10 in our DFT code relaxed it, after a search with a learned potential. It's the lowest structure found in which the adsorbate stays whole, and its reactions, which may lead lower, weren't searched for. In that functional it lies at -1.26 eV from the clean slab and the free adsorbate.", "series": ["Core levels after adsorption of the compounds MMe3 on amorphous Si₃N₄ with 4.3 NH₂ and 4.3 NH per nm², changing the central atom M", "Core levels after adsorption of GaMe3 on NHx-ended silicon nitride, changing its form and face"], "slab": "The slab was cut from a glass that learned NEP potentials quenched from the melt, and that r²SCAN+rVV10 relaxed to zero stress. Its lower part is held, and the cut bonds there are capped with H. The learned PET-MAD-S 1.6 annealed both the glass and the slab's top, and r²SCAN+rVV10 then chose among several forms. Here its cell has 31 Si, 46 N, 37 H, Ga and 3 C in all, on 1.16 nm², which makes 0.86 of the added species per nm². This is one patch of 1.2 nm² of one glass, whose sites differ from each other and from other patches'. Its top has tetrahedra that share an edge, which may be unusually reactive. The clean face is metastable, as a rearranged form of a slab of 105 atoms lies about 2.9 eV lower in r²SCAN+rVV10.", "definition": "A binding energy is the energy that takes one electron out of that atom's core shell, with the other electrons relaxed and the nuclei held, as in the main line of an X-ray photoelectron spectrum (XPS). It counts from the clean face's vacuum level, with the substrate's own lines held where they are on the clean face, as spectra are aligned in practice. A measured spectrum counts from the sample's Fermi level, and so lies several eV lower, so it's the distances between the lines here, the substrate's included, that compare with one. A shift is this line less the other, so that a positive one is a higher binding energy. Its initial-state part is the change in the depth of the shell's Kohn–Sham level without a hole, and its final-state part is the rest, which is negative where the hole is better screened. Satellites, multiplets and vibrations are left out.", "method": "Plane-wave PAW DFT in VASP 6.6.1, in r²SCAN, HSE06 and PBEsol, all on that one structure, with a cutoff of 450 eV, real-space projectors, Gaussian smearing of 0.05 eV, the Γ point, and the Coulomb kernel cut off across the vacuum. The PAW files are Si_GW, N_GW, H, Ga_d and C. Each energy is the difference of two self-consistent total energies, with and without the hole (ΔSCF). The hole is spherical and has no spin, and the rest of the core is frozen. The runs have no spin. The electron leaves the slab. Our own classical correction turns the thin slab, with a hole in every cell, into a thick solid with one hole. It treats the hole as a charge in a layered dielectric (after Komsa and Pasquarello, Phys. Rev. Lett. 110, 095505, 2013), whose permittivity is the slab's own answer to a field in r²SCAN. With a hole the bands' fillings are held, with few or no empty bands, so VASP's warnings of too few bands and of their order are expected. The energy is minimised until a step gains under 3 meV, or for at most 16 steps (twice, if those still gain over 30), in PBEsol from the ground state's orbitals, and then in each other functional from the last one's. That aims at the state which grows out of the ground state, though where the hole pulls an empty level down, electrons can drift into it. Charges are Bader's, from critic2, and count the hole's own. They're only a rough guide to a shift, since a hole makes its atom's basin swell, and the border between two atoms of one element moves easily. So a species' gain of Bader electrons overstates what the hole draws from the slab, most of all where its atom is bonded to the surface. A bond here is a distance within about 0.4 Å of the sum of two covalent radii.", "scale": "The calculation gives only differences, so each functional is made to match one measured line of each element, which no shift depends on: Ga 2p3/2 at 1116.4 eV from the Fermi level in gallium (as given by the X-Ray Data Booklet), with HSE06 made to match r²SCAN on GaMe3 gas instead; C 1s at 290.84 eV in CH4 gas (as given by Wang and Chong, 2025); N 1s at 405.52 eV in NH3 gas (as given by Jana and Herbert, 2023); Si 2p3/2 at 107.1 eV in SiH4 gas (our estimate from the 107.3 eV that Ozaki et al., 2016 give for Si 2p, which we take for the doublet's centre). ", "known_errors": "Our lab check was on OH, water and small molecules on oxides, half of them on TiO₂. r²SCAN missed 14 measured shifts between two lines of one element in one sample by 0.30 eV on average, or 11% of their mean size (HSE06 by 0.31 eV and PBEsol by 0.29 eV), and by 1.1 at most, and had the right sign in 14 of the 14 of 0.2 eV or more. It missed 4 distances between lines of unlike elements by 0.34 eV on average, or 0.16% (HSE06 by 0.26 eV and PBEsol by 0.53 eV), and by 0.5 at most. That met our own marks. It had no case like this one, with such a species on this sort of substrate, so these values' errors may be larger. The scale of Ga is set in a metallic crystal, and carries over to other materials less well. On such scales r²SCAN's binding energies of gases were off from measurements by -0.1 to +0.1 eV for Sn, -1.2 to -0.3 eV for Ti, -1.1 to -0.3 eV for Cr, +0.3 to +0.4 eV for Fe and +0.2 to +0.9 eV for Co (at most 0.3%), and no other element was tested. A distance between such a line and another element's has that error too, and shifts between like compounds should be surer. On the molecules by which we chose the PAW files, r²SCAN's shifts differed on average from those of all-electron PySCF, whose whole core relaxes, by 0.04 eV for Ga (2%; 4 molecules; 0.29 eV in the final-state part alone), 0.05 eV for C (1%; 10 molecules; 0.03 eV in the final-state part alone), 0.04 eV for N (1%; 8 molecules; 0.02 eV in the final-state part alone) and 0.18 eV for Si (7%; 6 molecules; 0.11 eV in the final-state part alone). In tests on a few insulators and semiconductors, a line moved by 0.03 eV on average and 0.16 at most with the holes twice as far apart, at the same coverage (21 holes, in PBEsol); by 0.03 eV on average and 0.10 at most with a thicker slab (9 holes, in PBEsol); by 0.01 eV on average and 0.08 at most with a finer k-mesh (15 holes, in PBEsol); by 0.03 eV on average and 0.13 at most with a cutoff of 600 eV and exact projectors (9 holes, in r²SCAN). Between our thin slabs of one compound, the distance of the substrate's own lines from each other varies by up to about 0.4 eV (0.7 in SrTiO₃). No shift of a surface species from a free molecule was checked against measurements, and such a one also has the error of the face's vacuum level. The lines are for this coverage, and include the field of the species in the other cells. In three PBEsol tests outside metals, a quarter of the coverage moved a line by 0.14 to 0.37 eV, or 14 to 27% of the species' change to the vacuum level. A line also depends on its structure: bonds 0.02 Å shorter moved one molecule's Hf 4f by 0.22 eV.", "substrate": {"about": "Its own lines are of a hole on one atom near the clean slab's middle, which is only 5 Å under its outermost atoms, moved by their initial-state shifts to the mean of that element's atoms there.", "binding_energy_eV": {"Si 2p3/2": {"r²SCAN": 105.23, "HSE06": 105.27, "PBEsol": 105.11}, "N 1s": {"r²SCAN": 401.02, "HSE06": 401.07, "PBEsol": 401.17}}, "standard_deviation_of_those_atoms'_levels_in_r²SCAN_eV": {"Si": 0.29, "N": 0.36}, "electronic_permittivity_in_the_slab's_middle_in_r²SCAN": 4.1, "change_of_the_vacuum_level_from_the_clean_face's_in_r²SCAN_eV": 0.8}, "lines": [{"line": "Ga 2p3/2", "atom": "Ga1", "which_is": "Ga in GaMe3, bonded to 3 C, and to N of the surface", "atoms_like_it_with_itself": 1, "bond_lengths_ang": {"C": [1.98, 1.99, 1.99], "surface N": [2.15]}, "height_over_the_clean_face's_outermost_heavy_atom_ang": 0.7, "binding_energy_eV": {"r²SCAN": 1120.24, "HSE06": 1120.23, "PBEsol": 1120.13}, "shifts": [{"from": "free GaMe3's Ga bonded to 3 C", "eV": {"r²SCAN": -2.92, "HSE06": -2.93, "PBEsol": -2.95}, "initial-state_part_in_r²SCAN_eV": -1.66, "final-state_part_in_r²SCAN_eV": -1.26}], "in_r²SCAN": {"bader_charge_without_and_with_the_hole_e": [1.33, 1.59], "species'_gain_of_bader_electrons_with_the_hole": 0.17, "correction_for_the_hole's_images_already_included_eV": 2.7}}, {"line": "C 1s", "atom": "C2", "which_is": "C in GaMe3, bonded to 3 H and Ga", "atoms_like_it_with_itself": 3, "bond_lengths_ang": {"H": [1.09, 1.09, 1.1], "Ga": [1.98]}, "height_over_the_clean_face's_outermost_heavy_atom_ang": 0.0, "binding_energy_eV": {"r²SCAN": 287.3, "HSE06": 287.3, "PBEsol": 287.36}, "shifts": [{"from": "free GaMe3's C bonded to 3 H and Ga", "eV": {"r²SCAN": -2.27, "HSE06": -2.29, "PBEsol": -2.32}, "initial-state_part_in_r²SCAN_eV": -1.02, "final-state_part_in_r²SCAN_eV": -1.25}], "in_r²SCAN": {"bader_charge_without_and_with_the_hole_e": [-0.39, -1.21], "species'_gain_of_bader_electrons_with_the_hole": 0.11, "range_of_the_like_atoms'_initial-state_shifts_from_this_one_eV": [-0.14, 0.07], "correction_for_the_hole's_images_already_included_eV": 2.6}}, {"line": "N 1s", "atom": "N3", "which_is": "surface N bonded to 2 H and Si, and to Ga of the species", "atoms_like_it_with_itself": 1, "bond_lengths_ang": {"H": [1.02, 1.02], "Si": [1.8], "species Ga": [2.15]}, "height_over_the_clean_face's_outermost_heavy_atom_ang": -0.9, "binding_energy_eV": {"r²SCAN": 403.03, "HSE06": 403.06, "PBEsol": 402.98}, "shifts": [{"from": "the substrate's own line", "eV": {"r²SCAN": 2.01, "HSE06": 1.99, "PBEsol": 1.82}, "initial-state_part_in_r²SCAN_eV": 1.45, "final-state_part_in_r²SCAN_eV": 0.56}], "in_r²SCAN": {"bader_charge_without_and_with_the_hole_e": [-1.57, -1.45], "correction_for_the_hole's_images_already_included_eV": 2.46}}], "agreement_of_the_functionals": {"shifts_whose_sign_they_agree_on": 3, "shifts_whose_sign_they_disagree_on": 0, "their_mean_span": "0.09 eV, or 4% of the shifts' mean size"}, "clean_face's_top_atoms'_binding_energies_in_r²SCAN_eV": ["N bonded to 2 H and Si, 1.0 Å deep: 402.50", "N bonded to H and 2 Si, 2.2 Å deep: 401.38", "N bonded to 3 Si, 3.2 Å deep: 400.43", "N bonded to 3 Si, 3.0 Å deep: 401.13"], "structure": {"about": "In Å, with z along the outward normal. The atoms with lines are numbered, and the rest of the species and the slab's nearest atoms follow.", "cell_ang": [[10.728, 0.0, 0.0], [0.593, 10.854, 0.0], [0.0, 0.0, 22.0]], "atoms": ["Ga1 0.00 0.00 0.00", "C2 1.51 1.08 -0.69", "N3 -1.46 0.01 -1.58", "C -1.18 0.90 1.32", "H -0.68 0.98 2.29", "H -2.11 0.34 1.49", "H -1.45 1.91 1.02", "H 1.93 0.67 -1.61", "H 2.29 1.06 0.08", "H 1.24 2.12 -0.88", "C 0.54 -1.86 0.46", "H 1.55 -1.82 0.89", "H -0.09 -2.31 1.22", "H 0.58 -2.55 -0.39", "H -1.63 1.01 -1.71", "H -2.25 -0.33 -1.04", "Si -1.46 -0.76 -3.20", "H -1.44 -3.05 -0.08", "H 2.45 -2.19 -1.15", "H 3.47 2.11 -1.21", "H 2.18 -0.99 -3.09", "H -1.97 3.20 -0.91", "N 2.10 1.29 -4.32", "N -0.69 -2.29 -2.98", "N -0.61 0.35 -4.26", "N -3.13 -0.88 -3.72", "N -2.19 -3.13 -0.76", "H 3.94 -1.44 -1.42", "N 0.12 3.00 -3.42", "H 2.92 4.15 -2.14", "H -3.80 -1.80 -1.10", "N 4.19 2.76 -1.51", "N 1.73 -1.21 -3.97", "N 3.27 -2.13 -1.73", "Si -1.66 -3.59 -2.33", "N -2.53 2.05 -3.80", "N 2.33 4.28 -2.96", "Si 1.80 2.95 -3.94"]}, "run_times": ["the ground state of a slab in VASP, in PBEsol and then r²SCAN and then HSE06, with its answer to a field (118 atoms): 614 s on 16 vCPUs (AMD EPYC).", "a core hole of a slab in VASP, in PBEsol and then r²SCAN and then HSE06, 3 runs (118 atoms): 320 to 333 s each on 16 vCPUs (AMD EPYC)."]}